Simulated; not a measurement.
{"formula": "Co2ZnAl3", "space_group": "P4/mmm", "property": "relaxed structure and formation energy", "method": {"name": "r²SCAN", "program": "dft", "known_error": "On magnetic metals in our tests, it missed measured formation enthalpies by 0.08 eV per atom and volumes by 2% on average. Its competing phases and elements may have used any of our builds. Put on one zero, their energies agreed within 0.13 meV per atom in nine of ten, but about one magnetic run in fifty ended in another state."}, "notes": ["A learned potential took the relaxation's first steps, and DFT finished it. No distortion of lower symmetry was looked for, except any that an order of spins or orbitals brings, so the crystal may be unstable against one.", "The hull is built from a list of measured and predicted phases of these elements, in the same method. Most of those were relaxed by a learned potential and then loosely by DFT, which in a few left the potential's cell as it was.", "In our tests the cohesive energies of 22 transition metals missed by 0.4 eV per atom on average, and a compound carries its elements' errors in proportion.", "The states at the Fermi level are averaged over about 0.1 eV.", "A label such as Al1 counts that element's sites, in the structure's order.", "The formation energy is relative to ferromagnetic fcc Co (lower in r²SCAN than its usual form), hcp Zn and fcc Al.", "Our list of phases has no other structure of this formula, so none was compared.", "r²SCAN puts the magnetic metals Cr, Fe and Co too low in energy beside many of their compounds, so one that has been made can seem unstable, most of all where that element is among its competing phases. In our tests, the formation energies of CoSb, Co₂P, Zr₂Co, HfCo₂, FeGe, FeSi and Cr₃Si lay about 0.1 to 0.2 eV per atom above measured ones, but those of Pt's alloys with Cr or Fe (CrPt₃, FePt, FePt₃ and Fe₃Pt) lay about as far below.", "r²SCAN can give a metal moments that are too large, or that the real one lacks, and can choose the wrong order."], "structure": {"cell": {"a": 2.915, "c": 8.833}, "sites": [["Co", "2g", 0, 0, 0.3369], ["Zn", "1a", 0, 0, 0], ["Al", "1d", 0.5, 0.5, 0.5], ["Al", "2h", 0.5, 0.5, 0.1936]], "relaxed_in": "r²SCAN", "before_relaxation": {"source": "a calculated one from the Alexandria database", "space_group": "P4/mmm", "cell": {"a": 2.824, "c": 9.728}, "sites": [["Co", "2g", 0, 0, 0.3459], ["Zn", "1a", 0, 0, 0], ["Al", "1d", 0.5, 0.5, 0.5], ["Al", "2h", 0.5, 0.5, 0.2016]]}}, "values": {"formation_energy_eV_per_atom": -0.345, "energy_above_hull_meV_per_atom": 52, "cohesive_energy_eV_per_atom": 3.96, "band_gap_eV": 0.0, "states_at_fermi_level_per_eV_per_atom": 0.22, "unenhanced_sommerfeld_coefficient_mJ_per_K2_per_mol_of_atoms": 0.53, "density_g_per_cm3": 5.84, "volume_Å3_per_atom": 12.51, "magnetic_order": "antiferromagnetic", "kind_of_order_is_decided_in_this_method": true, "net_moment_μB_per_formula_unit": 0.0, "dimensions_of_bonding": 3, "is_polar": false, "nearest_neighbours_Å": {"Co–Al": 2.42, "Zn–Al": 2.68}, "neighbours": {"Co": "8 Al (4 at 2.42 and 4 at 2.51 Å), 5 Co (1 at 2.88 and 4 at 2.92 Å) and 1 Zn at 2.98 Å", "Zn": "8 Al at 2.68 Å, 4 Zn at 2.92 Å and 2 Co at 2.98 Å", "Al1": "8 Co at 2.51 Å and 6 Al (2 at 2.71 and 4 at 2.92 Å)", "Al2": "4 Co at 2.42 Å, 4 Zn at 2.68 Å and 5 Al (1 at 2.71 and 4 at 2.92 Å)"}, "lowest_mixture_of_other_formulas": [{"formula": "CoAl", "space_group": "Pm-3m", "share_of_atoms": 0.444, "formation_energy_eV_per_atom": -0.537, "structure_is_from": "the Materials Project"}, {"formula": "Co2Al5", "space_group": "P6_3/mmc", "share_of_atoms": 0.389, "formation_energy_eV_per_atom": -0.408, "structure_is_from": "the Materials Project"}, {"formula": "Zn", "share_of_atoms": 0.167}], "energy_above_that_mixture_meV_per_atom": 52}, "notes_on_the_results": {"notes": ["Its electrons could fill whole bands, but these overlap the next by at least 1.94 eV."]}, "run_times": {"relaxation_and_ground_state": ["The learned potential PET-OMat, first guess at the structure, which DFT may not use (6 atoms): 7 s on 4 vCPUs (AMD EPYC).", "r²SCAN single point, 21 runs: from 5 s (6 atoms, 392 k-points, spin-polarised, light settings) to 32 s (6 atoms, 1,152 k-points, spin-polarised) on 4 vCPUs, summing to 5.6 min.", "r²SCAN single point, 2 runs (12 atoms, 576 k-points, spin-polarised): 8 s each on 16 vCPUs (AMD EPYC).", "r²SCAN relaxation, 4 runs (spin-polarised): from 7 s (6 atoms, 1,152 k-points, 5 steps) to 19 s (12 atoms, 576 k-points, 5 steps) on 16 vCPUs, summing to 46 s.", "r²SCAN single point with band energies (12 atoms, 576 k-points, bands at 169 k-points, spin-polarised): 11 s on 16 vCPUs (AMD EPYC).", "Together these used 42 vCPU-minutes."]}}